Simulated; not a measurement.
{"material": "Sc on InAlP₂(110)", "family": "semiconductors under one contact", "design": {"semiconductor": "InAlP2", "face": "(110)", "contact": "Sc"}, "name": "Sc on InAlP₂(110)", "semiconductor": "InAlP2", "semiconductor_face": "(110)", "contact": "Sc", "contact_structure": "hcp", "contact_space_group": "P6_3/mmc", "spin": "none, so any magnetic order is left out", "terminating_element": null, "segregated_element": null, "method": "Periodic cells of alternating semiconductor and contact, each with two interfaces and its own orientation of the contact, which takes the strain. The learned potential PET-MAD chose each cell's endings and arrangement. Our DFT code then relaxed all but the semiconductor's middle in r²SCAN (PAW, 480 eV). A barrier joins r²SCAN's Fermi level to the bulk's HSE06 band edges through the electrostatic potential in that middle, with spin–orbit coupling in the valence edge. It and the interface energy are means of the cell's two interfaces. The interface energy is against the bulk semiconductor and the strained contact, whose strain energy is the learned potential's, at the chemical potentials given, which are in the middle of any range that is left free, and against the pure element for any added atoms. That with no reservoir has each cell at the potentials that favour it least, of those that the two crystals allow with the difference between the two mixed elements held as given. A relaxation has settled once its forces are under 0.12 eV/Å and the next step promises under 0.03 eV, or once they are under 0.35 eV/Å and two steps have gained under 0.03 eV.", "check_against_measurements": {"summary": "The calculated electron barriers were compared with 84 published values, for cleanly laid metals and a few silicides on 16 semiconductors, and their difference between two semiconductors under one contact was 0.42 eV off (root mean square), or 0.38 eV without two partly finished cases. Diamond, SiC, GaN and ZnO were then set aside, as their barriers had been 0.6 to 1.2 eV off in separate checks of changing the contact, and on the other eleven it was 0.30 eV off, against 0.58 eV for predicting none, with barriers that were 0.16 eV too low on average, and nearly 0.4 eV on ZnS, ZnTe and CdTe. The difference between two contacts on one III–V crystal was worse than predicting none, and so was that between two nitrides or other such compounds on Si or Ge. On Ge, counting a later comparison, six of the seven contacts that were calculated under 0.35 eV measure 0.49 to 0.60. The ordered alloys, InAs, GaSb, AlSb, AlP, BP, BAs, BeTe, CdSe, the polar faces of CdS, compound contacts on any of these but Si and Ge, hole barriers, interface energies and the effect of changing the face are unchecked.", "properties": {"electron barrier": {"bar": "missed, with an error in a change of 0.42 eV, against a bar of 0.40 and 1.50 for predicting no change, once two partly finished cases are counted", "least_change_taken_as_resolved": "0.45 eV"}}, "failed": {"a barrier's change between two contacts on one III–V crystal": "an error in a change of 0.22 eV, against a bar of 0.40 and 0.17 for predicting no change", "a barrier's change between two nitrides or other such compounds on Si or Ge": "an error in a change of 0.36 eV, against a bar of 0.40 and 0.26 for predicting no change"}}, "notes": ["every interface is clean and at 0 K; the search lets the outer 3 to 4 Å of each crystal mix, which for a reactive metal can take up most or all of the contact, as that may be only 11 Å thick", "the search is short and can miss the lowest arrangement, and the barriers have no image lowering or band bending", "the k-mesh is shifted to leave out the zone's centre, so states at a band's very edge aren't sampled; a negative barrier means that the Fermi level lies in the band, and its size is rough", "VASP supplied the band edges' small steps from the k-mesh to the true extrema, and the spin–orbit shift", "the two mixed elements' chemical potentials differ as the energies of formation of InP and AlP do, or as nearly as the contact allows", "InAlP₂ is an ordered crystal, which stands for the alloy with equal parts"], "caution": "Some of these results are doubtful; see the notes after them.", "electron_barrier_eV": 0.82, "hole_barrier_eV": 1.41, "hse06_band_gap_eV": 2.23, "interface_energy_J_per_m2": -3.76, "interface_energy_with_no_reservoir_J_per_m2": -3.42, "values_are": "means over the cells", "cells_without_a_result": 0, "barrier_standard_error_eV": 0.18, "barrier_standard_error_is": "from the difference between a cell's two interfaces", "chemical_potentials_against_the_elements_eV": {"In": -0.36, "Al": -1.1, "P": -0.36, "Sc": 0.0}, "cells": [{"contact_face": "(10-10)", "contact_strains_percent": [4.6, -5.2], "area_angstrom2": 68.5, "formula": "Al18In21P47Sc37", "electron_barrier_eV": 0.82, "hole_barrier_eV": 1.41, "interface_energy_J_per_m2": -3.76, "rough_electron_barriers_at_the_semiconductors_upper_and_lower_faces_from_the_field_in_its_middle_eV": [1.01, 0.64], "k_mesh": [4, 4, 1], "largest_force_eV_per_angstrom": 0.068, "relaxation_settled": true, "thickest_mixed_layer_angstrom": 6.2, "contact_atoms": 37, "contact_atoms_over_3.6_angstrom_from_the_semiconductors": 0, "structure_from_the_learned_potential": {"lattice_angstrom": [[4.012, 5.692, 0.0], [-8.024, 5.692, 0.0], [1.699, -0.117, 40.28]], "species": ["Sc", "Sc", "Sc", "Sc", "P", "P", "P", "Sc", "Sc", "Sc", "Sc", "P", "Sc", "Sc", "P", "In", "In", "Sc", "Sc", "In", "P", "Sc", "P", "P", "Al", "P", "Al", "Al", "In", "In", "In", "P", "P", "P", "Al", "P", "Al", "P", "Al", "P", "In", "In", "In", "P", "P", "P", "Al", "P", "Al", "P", "Al", "P", "In", "In", "In", "P", "P", "P", "Al", "P", "Al", "P", "Al", "P", "In", "In", "In", "P", "P", "P", "Al", "P", "Al", "P", "Al", "P", "P", "P", "In", "P", "In", "In", "Al", "Al", "P", "P", "Al", "P", "Sc", "P", "P", "Sc", "In", "P", "In", "Sc", "Sc", "Sc", "In", "P", "Sc", "P", "P", "Sc", "Sc", "Sc", "Sc", "Sc", "Sc", "P", "P", "Sc", "Sc", "Sc", "Sc", "Sc", "Sc", "Sc", "Sc", "Sc", "Sc", "Sc", "Sc"], "cartesian_positions_angstrom": [[-2.765, 7.144, -18.404], [1.089, 3.822, -18.106], [-0.911, 1.326, -17.084], [-4.989, 3.777, -17.157], [-3.878, 5.979, -16.146], [1.037, 7.854, -15.588], [0.973, 2.576, -15.816], [-1.5, 6.864, -15.405], [-4.471, 8.415, -15.228], [-6.801, 5.78, -15.024], [1.28, 5.172, -15.099], [-2.069, 9.112, -14.573], [-0.853, 2.372, -13.909], [-3.698, 4.352, -14.091], [-1.093, 5.017, -13.689], [3.22, 5.18, -12.806], [-5.665, 7.389, -12.662], [0.275, 7.123, -12.392], [-2.727, 8.855, -12.096], [0.794, 3.988, -11.903], [-4.398, 4.002, -11.616], [-1.94, 4.149, -11.275], [-2.028, 6.859, -10.323], [2.077, 7.236, -10.256], [-4.02, 11.388, -10.163], [-6.007, 7.006, -10.096], [-4.155, 5.601, -9.865], [0.182, 5.806, -9.806], [-2.049, 8.427, -8.129], [-5.96, 8.538, -8.049], [-2.01, 2.823, -8.021], [-3.988, 10.118, -8.102], [0.026, 4.382, -7.956], [-4.045, 4.307, -7.91], [-4.012, 5.692, -6.018], [-2.006, 6.986, -6.018], [-8.024, 5.692, -6.018], [-6.018, 6.986, -6.018], [0.0, 5.692, -6.018], [2.006, 6.986, -6.018], [-2.006, 8.538, -4.012], [2.006, 2.846, -4.012], [-2.006, 2.846, -4.012], [-4.012, 4.398, -4.012], [-4.012, 10.09, -4.012], [0.0, 4.398, -4.012], [-4.012, 5.692, -2.006], [-2.006, 6.986, -2.006], [-8.024, 5.692, -2.006], [-6.018, 6.986, -2.006], [0.0, 5.692, -2.006], [2.006, 6.986, -2.006], [-2.006, 8.538, 0.0], [2.006, 2.846, 0.0], [-2.006, 2.846, 0.0], [-4.012, 4.398, 0.0], [-4.012, 10.09, 0.0], [0.0, 4.398, 0.0], [-4.012, 5.692, 2.006], [-2.006, 6.986, 2.006], [-8.024, 5.692, 2.006], [-6.018, 6.986, 2.006], [0.0, 5.692, 2.006], [2.006, 6.986, 2.006], [-2.006, 8.538, 4.012], [2.006, 2.846, 4.012], [-2.006, 2.846, 4.012], [-4.012, 4.398, 4.012], [-4.012, 10.09, 4.012], [0.0, 4.398, 4.012], [-4.012, 5.692, 6.018], [-2.006, 6.986, 6.018], [-8.024, 5.692, 6.018], [-6.018, 6.986, 6.018], [0.0, 5.692, 6.018], [2.006, 6.986, 6.018], [-4.064, 10.083, 7.998], [-3.996, 4.29, 7.904], [-1.941, 2.824, 8.04], [0.029, 4.447, 8.151], [-6.036, 8.489, 8.112], [-2.072, 8.591, 7.942], [4.003, 5.694, 9.964], [-3.993, 5.553, 9.873], [-1.913, 1.421, 10.158], [-5.965, 6.927, 10.181], [0.012, 5.933, 10.111], [-2.1, 6.989, 9.851], [-1.47, 3.234, 12.016], [-4.145, 10.112, 11.971], [-3.823, 4.215, 11.911], [-5.881, 5.649, 12.388], [-2.641, 7.955, 12.098], [-0.328, 5.501, 12.476], [-0.485, 1.053, 13.874], [-0.106, 7.965, 13.848], [4.103, 3.827, 14.402], [-2.65, 5.532, 14.047], [-5.385, 7.133, 14.928], [-1.474, 10.034, 15.034], [0.739, 4.226, 14.38], [-1.833, 3.236, 15.014], [-0.457, 6.507, 15.981], [-2.657, 7.71, 16.74], [2.134, 6.486, 16.622], [-6.745, 5.356, 17.146], [0.261, 9.38, 16.887], [2.376, 3.027, 17.424], [-0.629, 4.12, 17.165], [-4.461, 6.233, 18.21], [0.095, 1.819, 18.258], [-3.443, 8.13, 19.742], [0.497, 4.187, 20.187], [-1.101, 9.748, 19.597], [1.986, 8.125, 19.661], [1.79, 1.233, 20.169], [-2.624, 5.231, 19.969], [3.292, 5.3, 19.497], [-0.358, 6.78, 18.684], [-4.125, 6.619, 22.496], [-0.153, 4.152, 23.358], [-2.31, 9.993, 22.277], [1.937, 6.558, 22.287]]}, "structure_relaxed_in_r2scan": {"lattice_angstrom": [[4.012, 5.692, 0.0], [-8.024, 5.692, 0.0], [1.412, 0.027, 40.148]], "species": ["Sc", "Sc", "Sc", "Sc", "P", "P", "P", "Sc", "Sc", "Sc", "Sc", "P", "Sc", "Sc", "P", "In", "In", "Sc", "Sc", "In", "P", "Sc", "P", "P", "Al", "P", "Al", "Al", "In", "In", "In", "P", "P", "P", "Al", "P", "Al", "P", "Al", "P", "In", "In", "In", "P", "P", "P", "Al", "P", "Al", "P", "Al", "P", "In", "In", "In", "P", "P", "P", "Al", "P", "Al", "P", "Al", "P", "In", "In", "In", "P", "P", "P", "Al", "P", "Al", "P", "Al", "P", "P", "P", "In", "P", "In", "In", "Al", "Al", "P", "P", "Al", "P", "Sc", "P", "P", "Sc", "In", "P", "In", "Sc", "Sc", "Sc", "In", "P", "Sc", "P", "P", "Sc", "Sc", "Sc", "Sc", "Sc", "Sc", "P", "P", "Sc", "Sc", "Sc", "Sc", "Sc", "Sc", "Sc", "Sc", "Sc", "Sc", "Sc", "Sc"], "cartesian_positions_angstrom": [[-2.708, 7.153, -18.223], [1.41, 3.877, -18.035], [-0.948, 1.367, -17.232], [-4.584, 3.764, -17.328], [-3.802, 6.0, -16.06], [1.073, 7.849, -15.644], [0.85, 2.67, -15.836], [-1.423, 6.985, -15.25], [-4.636, 8.337, -15.062], [-6.87, 5.91, -14.986], [1.347, 5.226, -15.081], [-2.234, 9.269, -15.152], [-0.862, 2.339, -13.854], [-3.758, 4.209, -14.111], [-1.056, 4.973, -13.722], [3.316, 5.091, -12.773], [-5.7, 7.297, -12.565], [0.224, 7.147, -12.336], [-2.586, 8.71, -12.468], [0.833, 4.038, -11.931], [-4.432, 4.014, -11.648], [-1.95, 4.057, -11.311], [-2.043, 6.874, -10.348], [2.002, 7.221, -10.19], [-4.072, 11.384, -10.138], [-6.038, 6.953, -10.037], [-4.151, 5.594, -9.902], [0.101, 5.775, -9.802], [-2.059, 8.427, -8.167], [-5.978, 8.534, -8.051], [-2.041, 2.837, -8.006], [-4.008, 10.107, -8.074], [0.005, 4.369, -7.945], [-4.065, 4.327, -7.93], [-4.012, 5.692, -6.018], [-2.006, 6.986, -6.018], [-8.024, 5.692, -6.018], [-6.018, 6.986, -6.018], [0.0, 5.692, -6.018], [2.006, 6.986, -6.018], [-2.006, 8.538, -4.012], [2.006, 2.846, -4.012], [-2.006, 2.846, -4.012], [-4.012, 4.398, -4.012], [-4.012, 10.09, -4.012], [0.0, 4.398, -4.012], [-4.012, 5.692, -2.006], [-2.006, 6.986, -2.006], [-8.024, 5.692, -2.006], [-6.018, 6.986, -2.006], [0.0, 5.692, -2.006], [2.006, 6.986, -2.006], [-2.006, 8.538, 0.0], [2.006, 2.846, 0.0], [-2.006, 2.846, 0.0], [-4.012, 4.398, 0.0], [-4.012, 10.09, 0.0], [0.0, 4.398, 0.0], [-4.012, 5.692, 2.006], [-2.006, 6.986, 2.006], [-8.024, 5.692, 2.006], [-6.018, 6.986, 2.006], [0.0, 5.692, 2.006], [2.006, 6.986, 2.006], [-2.006, 8.538, 4.012], [2.006, 2.846, 4.012], [-2.006, 2.846, 4.012], [-4.012, 4.398, 4.012], [-4.012, 10.09, 4.012], [0.0, 4.398, 4.012], [-4.012, 5.692, 6.018], [-2.006, 6.986, 6.018], [-8.024, 5.692, 6.018], [-6.018, 6.986, 6.018], [0.0, 5.692, 6.018], [2.006, 6.986, 6.018], [-4.054, 10.082, 7.993], [-4.002, 4.321, 7.935], [-1.946, 2.842, 8.034], [0.044, 4.436, 8.11], [-6.026, 8.479, 8.124], [-2.052, 8.584, 7.958], [4.038, 5.692, 9.972], [-4.011, 5.561, 9.922], [-1.895, 1.405, 10.114], [-5.961, 6.945, 10.22], [0.046, 5.909, 10.064], [-2.078, 6.959, 9.847], [-1.519, 3.17, 12.007], [-4.126, 10.072, 11.949], [-3.9, 4.216, 11.945], [-5.944, 5.746, 12.53], [-2.446, 8.05, 12.066], [-0.269, 5.392, 12.389], [-0.871, 0.791, 13.649], [-0.042, 7.946, 13.88], [4.072, 3.589, 14.34], [-2.429, 5.57, 13.981], [-4.972, 6.806, 15.128], [-1.61, 9.849, 15.115], [0.719, 4.196, 14.402], [-1.844, 3.256, 15.012], [-0.389, 6.386, 15.861], [-2.545, 7.585, 16.815], [2.142, 6.601, 16.469], [-6.814, 5.243, 17.209], [0.265, 9.727, 16.878], [2.315, 3.018, 17.335], [-0.69, 4.195, 17.185], [-4.538, 6.312, 18.231], [0.072, 1.826, 18.144], [-3.534, 8.376, 19.687], [0.469, 4.093, 20.25], [-0.936, 9.707, 19.861], [2.03, 8.31, 19.696], [1.684, 1.147, 20.083], [-2.498, 5.509, 19.719], [3.02, 5.416, 19.333], [-0.162, 6.837, 18.707], [-4.363, 6.699, 22.429], [-0.122, 4.334, 23.539], [-2.284, 10.068, 22.588], [1.604, 6.52, 22.125]]}}], "notes_on_the_results": {"notes": ["in cell 1 the two interfaces together are rich in the semiconductor's anions, as the search could choose among a face's endings and add atoms; a real contact with fewer to draw on could have another barrier", "in cell 1 none of the contact's atoms is clear of the semiconductor's, so the Fermi level is the reacted layer's, which needn't be a metal", "in its cell the two crystals have mixed, so the interface isn't abrupt: the barrier there is that of the mixed layer found, and not of the contact's own crystal and face, and the interface energy includes the heat of that reaction, as far as this thin cell and short search let it go", "the search could add or remove atoms at the chemical potentials given, as if from a reservoir, and the interface energy includes what that gained; had the two crystals been their only source, with pure elements left over or the alloy's proportions shifted, the same cells would give −3.42 J/m², or less if those elements reacted in turn", "in cell 1 the thin contact has sheared, changed its structure or lost its order, as most atoms in its middle have left its crystal's sites, and the interface energy includes what that gained"]}, "run_times": ["structure search with the learned potential PET-MAD, 6 runs (123 to 223 atoms): 340 to 928 s each on 16 vCPUs (AMD EPYC, Intel Xeon).", "r²SCAN relaxation in our DFT code (123 atoms): 151 s on 16 vCPUs (AMD EPYC).", "r²SCAN single point in our DFT code (123 atoms): 611 s on 16 vCPUs (AMD EPYC)."]}